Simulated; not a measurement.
{"material": "amorphous Zr₀.₆Ta₀.₄O₂.₂ on 4H-SiC", "family": "amorphous insulators on GaN and silicon carbide", "design": {"channel": "4H-SiC", "host": "Zr", "guest": "Ta", "share": 0.4, "nitrogen": 0}, "what": "one cell of amorphous Zr₀.₆Ta₀.₄O₂.₂", "formula": "Ta12Zr18O66", "method": "Quenched from the melt with the learned potential PET-MAD, which also gave the vibrations, and relaxed with its cell in r²SCAN (our DFT code). The gap with vibrations is from one snapshot, so its difference from the gap at rest is noisy. A gap is at Γ. It passes over one filled level for every 20 anions, and up to as many empty ones that are spread over fewer than ten atoms. The optical permittivity is from r²SCAN in VASP.", "check_against_measurements": {"summary": "Barriers for holes were compared with 18 photoemission values from three groups, mostly of simple oxides on GaN. A change of insulator within one group's values was 0.63 eV off, against 1.03 eV for predicting no change, but among the metal oxides alone it was hardly better than predicting no change. Barriers for electrons failed the same check (1.6 eV off, no better than no change), and oxynitrides, the interface's own dipole and the other properties are unchecked.", "properties": {"barrier for holes": {"bar": "missed, with an error in a change of 0.63 eV, where 0.5 was allowed and predicting no change gives 1.03", "least_change_taken_as_resolved": "0.65 eV"}}, "failed": {"barrier for electrons": "an error in a change of 1.63 eV, against a bar of 0.50 and 1.60 for predicting no change"}}, "known_limit": "Against 12 measured cases on GaN and SiC, ten of this method's conduction edges were within about 0.8 eV, as often high as low. MgO's was about 3 eV too low, and that of an oxide of Al and Ti 1.5 eV too high. So a change in the barrier for electrons between insulators was no better than predicting none.", "caveats": ["By our own rule, a cell is partly crystallised if its cations' strongest Bragg peak is over half a perfect crystal's. Glassy ones have 0.15 to 0.4 of it, and some lie between.", "The hybrid's gaps of these glasses can miss those of real films by about 2 eV either way. Silica's is 9.9 eV against a measured 8.9 (Afanas'ev and Stesmans, 2000), and MgO's barriers on GaN are 2.3 eV for holes and 0.1 for electrons, against a measured 1.2 and 2.8 (Supardan and colleagues, 2019)."], "quench_ps": 13.8, "partly_crystallised": false, "density_g_cm3": 6.116, "optical_permittivity_zz": 4.299, "gap_ev": {"r2scan": 4.052, "hse06": 5.104, "dielectric_dependent_pbe0": 5.711, "dielectric_dependent_pbe0_with_vibrations": 5.198}, "cations": {"Ta": {"anions_around": 5.75, "median_bond_angstrom": 1.972}, "Zr": {"anions_around": 6.333, "median_bond_angstrom": 2.12}}, "largest_force_left_ev_angstrom": 0.055, "structure_from_learned_potential": {"lattice_angstrom": [[10.967, 0.0, 0.0], [0.0, 10.967, 0.0], [0.0, 0.0, 10.967]], "sites_fractional": [["O", 0.2198, 0.2296, 0.5684], ["O", 0.5413, 0.6777, 0.9091], ["Ta", 0.1794, 0.8905, 0.1903], ["Ta", 0.5122, 0.4133, 0.1971], ["O", 0.6805, 0.4458, 0.5807], ["O", 0.2235, 0.4936, 0.9984], ["O", 0.5393, 0.863, 0.7319], ["O", 0.7238, 0.9915, 0.8266], ["Zr", 0.3815, 0.9182, 0.8323], ["Ta", 0.8634, 0.1126, 0.453], ["O", 0.3988, 0.9062, 0.5047], ["Zr", 0.5466, 0.996, 0.5923], ["O", 0.0508, 0.5583, 0.1543], ["Ta", 0.8441, 0.4496, 0.5337], ["O", 0.8117, 0.5864, 0.1098], ["O", 0.7593, 0.773, 0.6813], ["Zr", 0.1032, 0.5169, 0.6048], ["O", 0.5909, 0.1354, 0.9762], ["O", 0.8366, 0.5311, 0.3719], ["O", 0.3753, 0.4818, 0.2603], ["Zr", 0.1574, 0.0994, 0.9263], ["O", 0.5766, 0.2488, 0.6969], ["O", 0.6207, 0.8772, 0.4596], ["Zr", 0.1662, 0.6702, 0.999], ["Zr", 0.947, 0.0738, 0.1448], ["O", 0.646, 0.782, 0.1065], ["Ta", 0.6939, 0.9114, 0.9755], ["O", 0.4775, 0.1399, 0.4891], ["O", 0.3426, 0.0719, 0.9429], ["O", 0.7848, 0.7697, 0.9285], ["O", 0.0178, 0.1717, 0.4204], ["O", 0.9721, 0.1271, 0.9514], ["Ta", 0.1539, 0.2909, 0.4213], ["Zr", 0.8844, 0.6842, 0.7862], ["Zr", 0.8434, 0.9719, 0.6932], ["O", 0.0548, 0.6832, 0.3448], ["O", 0.8314, 0.7766, 0.2858], ["Zr", 0.4552, 0.0885, 0.0939], ["O", 0.9999, 0.3903, 0.928], ["O", 0.5849, 0.3648, 0.3408], ["Zr", 0.2153, 0.563, 0.3011], ["Zr", 0.0666, 0.3708, 0.1004], ["Ta", 0.9052, 0.63, 0.2519], ["Zr", 0.6721, 0.885, 0.2818], ["O", 0.6283, 0.4226, 0.016], ["O", 0.2508, 0.1618, 0.3528], ["O", 0.9538, 0.2492, 0.1738], ["O", 0.7961, 0.9817, 0.0871], ["O", 0.5734, 0.0131, 0.2093], ["O", 0.5253, 0.655, 0.569], ["O", 0.3085, 0.7765, 0.719], ["O", 0.5125, 0.9127, 0.9796], ["O", 0.8041, 0.0614, 0.3068], ["O", 0.1475, 0.9424, 0.5828], ["Zr", 0.0543, 0.8497, 0.437], ["Ta", 0.1472, 0.8177, 0.7094], ["O", 0.3108, 0.6734, 0.4203], ["O", 0.2659, 0.7069, 0.1772], ["Zr", 0.2906, 0.0698, 0.5078], ["O", 0.0714, 0.8017, 0.0821], ["O", 0.5091, 0.7682, 0.2871], ["O", 0.2072, 0.4707, 0.7412], ["O", 0.7785, 0.28, 0.8532], ["O", 0.1825, 0.9379, 0.8361], ["O", 0.0766, 0.6751, 0.8292], ["O", 0.9285, 0.1286, 0.6927], ["O", 0.4095, 0.3426, 0.8684], ["O", 0.7141, 0.084, 0.565], ["O", 0.9665, 0.8562, 0.7539], ["O", 0.7327, 0.57, 0.8316], ["O", 0.1035, 0.707, 0.5763], ["O", 0.1987, 0.2655, 0.0232], ["O", 0.9058, 0.9471, 0.5098], ["O", 0.3467, 0.93, 0.1506], ["O", 0.5321, 0.5853, 0.1259], ["Ta", 0.94, 0.2669, 0.8152], ["Zr", 0.6039, 0.6905, 0.7286], ["O", 0.3168, 0.7646, 0.9583], ["O", 0.449, 0.2681, 0.1373], ["O", 0.9097, 0.5894, 0.6198], ["Zr", 0.4475, 0.7629, 0.0971], ["O", 0.134, 0.0408, 0.1061], ["Zr", 0.6111, 0.2743, 0.5236], ["Ta", 0.6699, 0.5968, 0.005], ["O", 0.0108, 0.4048, 0.4737], ["Ta", 0.2455, 0.3688, 0.8756], ["O", 0.3851, 0.0381, 0.6897], ["O", 0.2142, 0.8994, 0.3627], ["O", 0.942, 0.3803, 0.6826], ["O", 0.1425, 0.2368, 0.8026], ["Ta", 0.4519, 0.7544, 0.4494], ["O", 0.2206, 0.4629, 0.4735], ["O", 0.7969, 0.2782, 0.4749], ["O", 0.1612, 0.3813, 0.2656], ["Zr", 0.5947, 0.2823, 0.8783], ["O", 0.0166, 0.9423, 0.2715]]}, "structure_after_r2scan": {"lattice_angstrom": [[11.04, -0.216, 0.227], [-0.216, 10.693, 0.306], [0.227, 0.306, 11.217]], "sites_fractional": [["O", 0.2103, 0.2068, 0.5904], ["O", 0.5247, 0.6669, 0.9168], ["Ta", 0.1848, 0.8749, 0.2073], ["Ta", 0.4788, 0.4054, 0.193], ["O", 0.6891, 0.4794, 0.5234], ["O", 0.2367, 0.5072, 0.9888], ["O", 0.5412, 0.8598, 0.7279], ["O", 0.7407, 0.9912, 0.832], ["Zr", 0.3822, 0.9154, 0.8265], ["Ta", 0.8436, 0.1057, 0.4372], ["O", 0.3985, 0.8975, 0.5063], ["Zr", 0.5545, 0.9879, 0.5819], ["O", 0.0724, 0.5501, 0.1504], ["Ta", 0.8516, 0.4627, 0.4855], ["O", 0.8176, 0.5946, 0.0927], ["O", 0.7433, 0.7304, 0.6728], ["Zr", 0.0942, 0.517, 0.6279], ["O", 0.5748, 0.1648, 0.9404], ["O", 0.8875, 0.5251, 0.3308], ["O", 0.3171, 0.4477, 0.218], ["Zr", 0.1677, 0.1057, 0.9246], ["O", 0.5942, 0.2956, 0.6817], ["O", 0.6203, 0.882, 0.4425], ["Zr", 0.155, 0.6699, 0.002], ["Zr", 0.9595, 0.0509, 0.1422], ["O", 0.6427, 0.7619, 0.0987], ["Ta", 0.698, 0.9026, 0.9762], ["O", 0.4931, 0.144, 0.4867], ["O", 0.3459, 0.065, 0.9323], ["O", 0.7632, 0.7501, 0.911], ["O", 0.0002, 0.1686, 0.4327], ["O", 0.986, 0.1281, 0.9617], ["Ta", 0.1375, 0.2834, 0.4553], ["Zr", 0.8658, 0.6536, 0.7707], ["Zr", 0.8653, 0.9998, 0.7004], ["O", 0.072, 0.7035, 0.3342], ["O", 0.8232, 0.7664, 0.2761], ["Zr", 0.465, 0.0843, 0.068], ["O", 0.0041, 0.377, 0.9858], ["O", 0.538, 0.3924, 0.3436], ["Zr", 0.2005, 0.5594, 0.3132], ["Zr", 0.1079, 0.3556, 0.1262], ["Ta", 0.9255, 0.6552, 0.2032], ["Zr", 0.679, 0.8771, 0.264], ["O", 0.6111, 0.4184, 0.042], ["O", 0.2469, 0.1815, 0.3728], ["O", 0.9896, 0.2195, 0.1864], ["O", 0.8206, 0.9452, 0.0768], ["O", 0.6067, 0.9924, 0.1402], ["O", 0.5093, 0.6517, 0.575], ["O", 0.2985, 0.7747, 0.7318], ["O", 0.5149, 0.9068, 0.9637], ["O", 0.7985, 0.0452, 0.294], ["O", 0.1469, 0.9455, 0.5826], ["Zr", 0.0562, 0.8532, 0.45], ["Ta", 0.1393, 0.818, 0.7206], ["O", 0.3207, 0.6594, 0.4092], ["O", 0.261, 0.708, 0.1787], ["Zr", 0.298, 0.0695, 0.5131], ["O", 0.0411, 0.7783, 0.1079], ["O", 0.5107, 0.7731, 0.2808], ["O", 0.228, 0.4969, 0.7407], ["O", 0.7903, 0.2909, 0.871], ["O", 0.1736, 0.9526, 0.8225], ["O", 0.0687, 0.6826, 0.8433], ["O", 0.947, 0.156, 0.7274], ["O", 0.4311, 0.3836, 0.8545], ["O", 0.7296, 0.0712, 0.5806], ["O", 0.9504, 0.8389, 0.7372], ["O", 0.7013, 0.5394, 0.8383], ["O", 0.1072, 0.7082, 0.5848], ["O", 0.23, 0.2654, 0.0205], ["O", 0.9064, 0.9519, 0.5127], ["O", 0.352, 0.9305, 0.1575], ["O", 0.5079, 0.5835, 0.1326], ["Ta", 0.9545, 0.2908, 0.851], ["Zr", 0.5826, 0.6763, 0.7338], ["O", 0.303, 0.7821, 0.9678], ["O", 0.4532, 0.2383, 0.158], ["O", 0.907, 0.5879, 0.5863], ["Zr", 0.4405, 0.7648, 0.0964], ["O", 0.1408, 0.0094, 0.0934], ["Zr", 0.5988, 0.3084, 0.5075], ["Ta", 0.6546, 0.5966, 0.0109], ["O", 0.9907, 0.3731, 0.5434], ["Ta", 0.2668, 0.3917, 0.8717], ["O", 0.3958, 0.037, 0.6794], ["O", 0.221, 0.9112, 0.366], ["O", 0.9666, 0.4579, 0.7659], ["O", 0.1502, 0.2647, 0.8146], ["Ta", 0.4551, 0.7515, 0.446], ["O", 0.2016, 0.4576, 0.4889], ["O", 0.7769, 0.2773, 0.4495], ["O", 0.1066, 0.3861, 0.3092], ["Zr", 0.6121, 0.324, 0.8584], ["O", 0.0238, 0.9387, 0.2817]]}, "run_times": ["r²SCAN and HSE06 on the channel's crystal in our DFT code (8 atoms): 8 s on 16 vCPUs (Intel Xeon).", "melt, quench and vibrations of the glass with PET-MAD, 6 runs (96 atoms): 2,016 to 2,925 s each on 4 vCPUs (AMD EPYC).", "r²SCAN relaxation of the glass in our DFT code, 6 runs (96 atoms): 234 to 653 s each on 16 vCPUs (AMD EPYC, Intel Xeon).", "levels of the glass in our DFT code, once with HSE06 and twice with dielectric-dependent PBE0, 6 runs (96 atoms): 194 to 673 s each on 16 vCPUs (AMD EPYC, Intel Xeon).", "melt and quench of the insulator on the channel with PET-MAD, 10 runs (276 atoms): 805 to 3,908 s each on 16 vCPUs (AMD EPYC, Intel Xeon).", "r²SCAN relaxation of the stack in our DFT code, 10 runs (372 atoms): 192 to 626 s each on 16 vCPUs (AMD EPYC, Intel Xeon)."]}